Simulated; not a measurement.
{"material": "amorphous SiO₂/largely crystalline HfO₂ with an oxide layer of 50% La and 50% Y", "family": "dipole layers between amorphous silica and largely crystalline hafnia", "design": {"dopant": "Y", "codopant": "La", "share": 50}, "added_cations_1e14_per_cm2": {"La": 3.63, "Y": 3.63}, "method": "Learned potentials made this structure. NEP89 quenched the two films, and PET-MAD relaxed them, and then, with every mass set to 25 u, melted the middle of the stack at 5000 K, held it at 3200 K for 4.5 ps, cooled it to 1400 K in 9 ps and then to 100 K, and relaxed it. r²SCAN at 500 eV (PAW, Γ point, dipole correction) then relaxed it for up to 12 steps, towards 0.12 eV/Å. Atoms tagged 0 stayed where the potentials put them, and those tagged 2 moved as one body. The undoped stacks' and crystalline oxides' values were calculated beforehand in the DFT code, with the same PAW files. A threshold shift is the vacuum step of a blank, which is the same stack with a layer of HfO₂, less this stack's.", "check_against_measurements": "This method missed its check: for six elements, differences between mean shifts were 0.32 V off, where 0.25 was allowed and predicting no change gives 0.44. That supports a large change's direction, and not its size. The other quantities are unchecked. Measured with Y alone, in other stacks: −0.14 V for 0.1 nm of its oxide, and −0.22 V for 0.7 nm (Zheng et al., IEEE Transactions on Electron Devices, 2022).", "limits": "There is no silicon channel, gate metal or fixed charge, and the layer was put at the interface by hand. The potentials have no explicit long-range electrostatics. PET-MAD's energies favour large dipoles more than r²SCAN's do, so it probably exaggerates differences between layers. The slab's free faces can set its gap. The melt's height is fixed by an assumed volume for each oxide, which the added thickness mostly repeats.", "note": "This is one small glass. Its step scatters from glass to glass by 0.6 to 1.2 V, depending on the layer, so only the mean of many is a prediction. A state's shares are as the DFT code divides it among the atoms, and another division would give other shares.", "zero_of_the_shifts": "The blank only adds HfO₂ to HfO₂, which should shift nothing, yet its vacuum step lies 0.26 ± 0.05 V from that of the stack with no layer, for an unknown cause. So the zero of these shifts is unsure by about that much, and those from the blank were mostly more negative than the measured ones.", "threshold_shift_of_all_cells_V": {"mean": -0.47, "standard_error": 0.073, "cells": 127, "mean_from_the_stack_with_no_layer": -0.209}, "r2SCAN": {"vacuum_step_hafnia_less_silica_eV": -0.291, "slab_gap_eV": 4.118, "highest_filled_state_shares": {"O": 0.94, "Si": 0.02, "Hf": 0.01, "La": 0.03, "Y": 0.0}, "lowest_empty_state_shares": {"O": 0.59, "Si": 0.33, "Hf": 0.01, "La": 0.0, "Y": 0.07}, "threshold_shift_V": -0.976, "largest_force_left_eV_per_angstrom": 0.102, "dopants": {"La": {"effective_coordination_number": 5.3, "oxygen_bond_angstrom": 2.439, "share_of_its_oxygens_on_Si": 0.28, "share_of_its_oxygens_on_Hf": 0.78}, "Y": {"effective_coordination_number": 4.78, "oxygen_bond_angstrom": 2.225, "share_of_its_oxygens_on_Si": 0.53, "share_of_its_oxygens_on_Hf": 0.63}}, "Si_O_Si_bridges": 39, "oxygens_on_one_Si": 18, "O_O_bonds": 0}, "structure_from_the_learned_potentials": {"cell_angstrom": [10.5, 10.5, 30.0], "elements": "O O Si O O O O O O Si Si O Si Si Si O O O Si O O O Si O O O Si Si O O Si O O O Si O Si O O Si O O O O O Si O Si O Si Si O O Si Si Si O O O O O Si O O O O Si Si O O O O Hf O O Hf Hf O O Hf O O O Hf O O O O O O O O O Hf O O O Hf Hf O O Hf O Hf O O Hf O Hf O Hf O O O Hf O Hf Hf O O O O O Hf Hf O Hf Hf Hf Hf O O O O O O Hf O O O O Hf O O O La O O La O Y Y O O O La Y Y O La O O O O", "tags": "01111011100000101111101111100001011011100010001001100011011011101101010121122121111122211211222211222111122221212111122222112112111111221122222211111111111111111111", "positions_angstrom": [[4.499, 5.243, 8.32], [1.198, 4.541, 11.948], [5.527, 4.436, 12.255], [6.838, 4.68, 13.159], [2.838, 8.965, 12.016], [5.368, 9.921, 8.15], [6.24, 3.222, 15.277], [9.745, 2.541, 12.551], [0.282, 6.051, 9.818], [0.792, 3.009, 8.971], [7.914, 2.068, 6.697], [8.447, 5.785, 8.83], [2.76, 0.124, 5.956], [0.438, 2.083, 6.186], [9.209, 6.062, 10.233], [2.792, 8.955, 5.543], [7.76, 2.455, 10.822], [0.785, 7.139, 11.941], [9.769, 7.776, 12.424], [8.83, 3.976, 14.737], [1.954, 0.218, 17.047], [0.823, 3.657, 5.802], [4.199, 8.799, 11.134], [5.839, 0.962, 10.15], [8.942, 7.496, 10.981], [6.837, 0.844, 12.652], [1.337, 5.878, 11.03], [3.788, 9.513, 8.344], [1.086, 4.467, 8.252], [6.609, 2.054, 5.692], [2.963, 7.455, 6.374], [4.66, 7.537, 10.218], [4.731, 3.863, 6.066], [9.955, 0.705, 10.878], [4.348, 5.941, 9.852], [4.02, 1.155, 5.538], [4.031, 6.127, 14.115], [2.772, 6.946, 13.502], [5.38, 9.358, 12.032], [8.201, 5.135, 7.373], [9.337, 1.757, 5.943], [6.716, 5.608, 6.804], [8.941, 9.139, 12.934], [8.079, 3.522, 7.401], [2.84, 0.066, 7.576], [6.01, 0.874, 8.566], [8.994, 4.956, 11.391], [5.057, 2.26, 6.224], [9.622, 5.495, 6.603], [9.347, 2.245, 10.987], [6.446, 1.777, 11.411], [3.342, 8.028, 7.851], [1.396, 0.926, 5.496], [5.08, 5.308, 6.791], [1.724, 5.461, 15.65], [7.238, 4.357, 14.773], [7.493, 1.018, 7.887], [2.821, 9.23, 14.837], [4.152, 4.732, 13.132], [1.676, 6.366, 6.39], [2.827, 5.836, 10.387], [5.724, 10.341, 13.356], [9.898, 3.098, 9.744], [4.261, 6.503, 5.993], [3.526, 9.778, 9.922], [0.711, 8.96, 13.473], [0.707, 5.04, 6.74], [2.286, 8.494, 13.509], [0.707, 1.94, 7.768], [3.398, 5.489, 15.481], [5.08, 1.998, 7.837], [5.33, 2.863, 11.876], [9.014, 4.736, 22.965], [9.52, 0.634, 17.349], [0.603, 1.1, 19.661], [3.762, 2.15, 24.07], [7.262, 2.15, 24.072], [7.219, 9.768, 18.997], [5.511, 6.099, 24.445], [0.187, 7.743, 20.224], [2.265, 6.76, 20.124], [5.592, 4.272, 20.93], [3.796, 9.083, 18.849], [10.166, 0.344, 13.102], [0.258, 8.873, 22.689], [9.015, 3.294, 24.494], [3.762, 8.872, 22.686], [7.171, 5.676, 15.717], [6.322, 9.544, 14.571], [3.766, 6.15, 22.487], [8.666, 7.194, 19.818], [10.366, 0.781, 14.916], [7.256, 8.871, 22.687], [9.006, 9.985, 22.972], [7.26, 6.152, 22.487], [9.007, 0.85, 24.445], [0.218, 3.625, 18.815], [10.495, 2.831, 20.586], [5.51, 9.989, 22.975], [7.266, 3.622, 22.679], [2.011, 3.292, 24.488], [9.166, 0.166, 19.18], [3.594, 4.172, 18.697], [3.546, 0.47, 15.619], [9.102, 9.44, 20.905], [0.262, 6.153, 22.485], [5.514, 4.738, 22.964], [5.51, 0.854, 24.451], [0.259, 7.396, 24.075], [5.898, 2.066, 19.403], [3.76, 7.396, 24.075], [1.938, 2.443, 9.953], [9.006, 8.54, 24.499], [5.377, 6.904, 14.053], [7.28, 3.471, 20.208], [2.654, 2.2, 15.287], [5.288, 0.164, 18.975], [0.26, 2.149, 24.069], [2.01, 6.097, 24.441], [3.764, 3.621, 22.677], [2.01, 0.85, 24.442], [0.258, 0.902, 22.486], [1.863, 3.953, 20.815], [3.815, 7.976, 20.567], [7.256, 7.396, 24.076], [0.283, 6.417, 18.735], [9.883, 4.647, 13.158], [2.01, 9.984, 22.97], [7.193, 8.351, 20.513], [1.761, 5.011, 18.977], [5.428, 9.721, 20.892], [8.669, 1.887, 20.101], [8.669, 7.954, 16.373], [1.987, 9.265, 20.856], [3.768, 0.902, 22.488], [2.01, 8.539, 24.498], [2.05, 10.306, 19.06], [3.481, 1.09, 19.52], [7.257, 0.902, 22.488], [0.262, 3.622, 22.675], [5.507, 8.543, 24.504], [2.014, 4.736, 22.964], [9.01, 6.099, 24.443], [5.513, 3.296, 24.49], [0.242, 9.112, 18.762], [0.479, 2.285, 16.633], [7.246, 4.289, 18.438], [5.425, 5.208, 10.834], [5.313, 3.422, 17.283], [4.43, 0.733, 13.77], [2.483, 2.989, 13.276], [1.673, 0.482, 10.589], [9.048, 4.309, 20.894], [4.896, 0.818, 17.058], [1.576, 1.05, 12.59], [8.734, 6.038, 17.67], [3.91, 2.958, 20.496], [7.4, 7.674, 14.593], [1.014, 6.877, 15.788], [0.154, 9.065, 16.158], [5.602, 7.22, 20.184], [9.296, 6.64, 13.534], [1.108, 4.447, 14.459], [1.525, 4.567, 16.972]]}, "structure_after_r2SCAN": {"cell_angstrom": [10.5, 10.5, 30.0], "elements": "O O Si O O O O O O Si Si O Si Si Si O O O Si O O O Si O O O Si Si O O Si O O O Si O Si O O Si O O O O O Si O Si O Si Si O O Si Si Si O O O O O Si O O O O Si Si O O O O Hf O O Hf Hf O O Hf O O O Hf O O O O O O O O O Hf O O O Hf Hf O O Hf O Hf O O Hf O Hf O Hf O O O Hf O Hf Hf O O O O O Hf Hf O Hf Hf Hf Hf O O O O O O Hf O O O O Hf O O O La O O La O Y Y O O O La Y Y O La O O O O", "tags": "01111011100000101111101111100001011011100010001001100011011011101101010121122121111122211211222211222111122221212111122222112112111111221122222211111111111111111111", "positions_angstrom": [[4.499, 5.243, 8.32], [1.067, 4.503, 11.985], [5.374, 4.318, 12.272], [6.671, 4.559, 13.2], [2.706, 8.851, 11.988], [5.368, 9.921, 8.15], [6.014, 3.048, 15.302], [9.706, 2.484, 12.526], [0.212, 5.979, 9.856], [0.792, 3.009, 8.971], [7.914, 2.068, 6.697], [8.447, 5.785, 8.83], [2.76, 0.124, 5.956], [0.438, 2.083, 6.186], [9.138, 5.999, 10.259], [2.792, 8.955, 5.543], [7.714, 2.376, 10.845], [0.665, 7.11, 11.949], [9.636, 7.703, 12.429], [8.633, 3.78, 14.726], [1.593, 0.059, 17.011], [0.823, 3.657, 5.802], [4.1, 8.738, 11.153], [5.822, 0.9, 10.144], [8.836, 7.43, 10.979], [6.724, 0.781, 12.69], [1.252, 5.831, 11.078], [3.788, 9.513, 8.344], [1.086, 4.467, 8.252], [6.609, 2.054, 5.692], [2.963, 7.455, 6.374], [4.584, 7.479, 10.244], [4.731, 3.863, 6.066], [9.909, 0.661, 10.84], [4.267, 5.89, 9.873], [4.02, 1.155, 5.538], [3.818, 5.966, 14.137], [2.611, 6.797, 13.454], [5.24, 9.32, 12.08], [8.201, 5.135, 7.373], [9.337, 1.757, 5.943], [6.716, 5.608, 6.804], [8.835, 9.079, 12.896], [8.079, 3.522, 7.401], [2.84, 0.066, 7.576], [6.01, 0.874, 8.566], [8.858, 4.883, 11.385], [5.057, 2.26, 6.224], [9.622, 5.495, 6.603], [9.308, 2.198, 10.96], [6.389, 1.702, 11.428], [3.342, 8.028, 7.851], [1.396, 0.926, 5.496], [5.08, 5.308, 6.791], [1.462, 5.371, 15.655], [7.037, 4.156, 14.807], [7.493, 1.018, 7.887], [2.755, 9.064, 14.788], [3.987, 4.584, 13.142], [1.676, 6.366, 6.39], [2.738, 5.783, 10.397], [5.617, 10.279, 13.422], [9.878, 3.065, 9.728], [4.261, 6.503, 5.993], [3.485, 9.735, 9.923], [0.59, 8.889, 13.498], [0.707, 5.04, 6.74], [2.142, 8.358, 13.484], [0.707, 1.94, 7.768], [3.143, 5.309, 15.479], [5.08, 1.998, 7.837], [5.23, 2.761, 11.842], [8.539, 4.617, 22.957], [9.113, 0.52, 17.316], [0.175, 0.997, 19.622], [3.287, 2.03, 24.063], [6.787, 2.031, 24.065], [6.782, 9.63, 18.996], [5.036, 5.979, 24.438], [-0.244, 7.641, 20.254], [1.86, 6.612, 20.134], [5.11, 4.127, 20.937], [3.355, 8.943, 18.86], [10.061, 0.241, 13.077], [-0.217, 8.753, 22.681], [8.54, 3.175, 24.487], [3.287, 8.753, 22.678], [6.979, 5.472, 15.746], [6.285, 9.418, 14.555], [3.291, 6.031, 22.479], [8.237, 7.073, 19.89], [10.118, 0.677, 14.888], [6.781, 8.752, 22.68], [8.532, 9.865, 22.964], [6.785, 6.033, 22.479], [8.532, 0.731, 24.437], [-0.249, 3.538, 18.778], [10.026, 2.718, 20.551], [5.035, 9.869, 22.967], [6.791, 3.502, 22.671], [1.536, 3.172, 24.481], [8.735, 0.034, 19.141], [3.144, 3.972, 18.695], [3.227, 0.343, 15.612], [8.651, 9.345, 20.899], [-0.213, 6.033, 22.478], [5.04, 4.619, 22.956], [5.036, 0.734, 24.444], [-0.216, 7.276, 24.067], [5.432, 1.905, 19.443], [3.285, 7.277, 24.067], [1.907, 2.416, 9.972], [8.531, 8.421, 24.492], [5.161, 6.747, 14.146], [6.794, 3.292, 20.248], [2.39, 2.113, 15.313], [4.848, 0.008, 18.984], [-0.215, 2.03, 24.061], [1.535, 5.977, 24.434], [3.289, 3.501, 22.669], [1.535, 0.73, 24.434], [-0.217, 0.782, 22.478], [1.392, 3.822, 20.807], [3.376, 7.846, 20.584], [6.782, 7.277, 24.068], [-0.134, 6.309, 18.777], [9.692, 4.551, 13.178], [1.535, 9.864, 22.962], [6.75, 8.24, 20.535], [1.35, 4.888, 18.993], [4.975, 9.589, 20.898], [8.223, 1.745, 20.068], [8.381, 7.746, 16.42], [1.507, 9.117, 20.843], [3.293, 0.782, 22.48], [1.535, 8.42, 24.49], [1.61, 10.164, 19.044], [3.037, 0.934, 19.509], [6.782, 0.783, 22.481], [-0.213, 3.502, 22.667], [5.032, 8.424, 24.496], [1.539, 4.616, 22.956], [8.536, 5.979, 24.436], [5.038, 3.177, 24.482], [-0.199, 8.989, 18.75], [0.125, 2.152, 16.645], [6.76, 4.124, 18.477], [5.3, 5.13, 10.874], [4.904, 3.247, 17.263], [4.327, 0.652, 13.883], [2.267, 2.914, 13.317], [1.621, 0.441, 10.593], [8.567, 4.17, 20.882], [4.534, 0.676, 17.064], [1.497, 0.945, 12.606], [8.317, 5.847, 17.805], [3.448, 2.786, 20.511], [7.189, 7.473, 14.62], [0.865, 6.836, 15.716], [-0.205, 8.92, 16.156], [5.162, 7.101, 20.204], [9.145, 6.56, 13.531], [0.863, 4.365, 14.467], [1.144, 4.516, 16.973]]}, "run_times": ["melt and quench of 2 cells with the learned potential PET-MAD, 64 runs (164 atoms): 2,555 to 6,030 s each on 4 vCPUs (AMD EPYC, Intel Xeon).", "r²SCAN relaxation, 128 runs (164 atoms): 91 to 1,056 s each on 16 vCPUs (AMD EPYC, Intel Xeon).", "HSE06 single point, 4 runs (164 atoms): 394 to 1,043 s each on 16 vCPUs (AMD EPYC, Intel Xeon)."]}